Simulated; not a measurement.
{"molecule": "ReMe4", "what": "The cross section and rate for the ionisation of tetramethylrhenium by electrons, with its polarisability, in the gas", "formula": "C4H12Re", "ligands": {"Me": "methyl"}, "about": "Each species is calculated as one molecule in vacuum, in its lowest form found. Molecules are chosen to fill series, and some have never been made.", "series": ["The ions of MMe4, in the gas", "The ions of ReX4, in the gas", "The ions of ReMeₙ, in the gas"], "method": {"structure": "The lowest form found of the neutral, a doublet, from starts that the learned potential OrbMol-v2 proposed. It was relaxed in ωB97X-D3(BJ), in PySCF.", "cross_section": "The binary-encounter-Bethe (BEB) model of Kim and Rudd (Phys. Rev. A 50, 3954), a formula with no fitted constant, on the binding and kinetic energies of Hartree–Fock orbitals from PySCF 2.15.1. Those are in def2-TZVP. The level with the largest share (99%) of the orbital that ωB97X-D3(BJ)'s ion lacks is moved to ωB97M-V's vertical ionisation energy, as is any that lies above that, and the others keep Hartree–Fock's energies, which are often too deep. The rates depend strongly on those levels, so they're rougher than the peak. It's the total over all the ions that a collision gives, but leaves out excitation followed by autoionisation. Orbitals of like energies are listed together. Atoms beyond Ne have that basis uncontracted, and SBKJC core potentials, after Huo and Kim (Chem. Phys. Lett. 319, 576). Ionisation from those cores is left out.", "on_G₀W₀'s_levels": "The same sum, on ωB97X-D3(BJ)'s orbitals in that basis, with their binding energies from PySCF's G₀W₀ (density-fitted, by analytic continuation), and with no level moved. Each estimates a band of the photoelectron spectrum, without spin–orbit coupling, though beyond about 20 eV a real band often breaks up into satellites. Levels that DFT puts deeper than 40 eV only keep DFT's energies, and are marked so. A level's make-up is Löwdin's, in the free atoms' orbitals. Each spin has levels of its own, which only roughly stand for the ion's multiplets.", "dipole_and_polarisability": "ωB97M-V without its VV10 term, in PySCF, with all electrons in x2c-TZVPPall and diffuse functions. The polarisability is the electronic part alone, from the dipole in small static fields."}, "checks_against_measurements": ["On 1 measured peak cross section of a transition metal's compound, BEB on Hartree–Fock's levels is off by 0.30 Å² (2.0%), but that is too few to judge. BEB on G₀W₀'s levels is off by 9.7%.", "The rates, and the cross sections away from the peak, aren't checked.", "On 23 measured first photoelectron bands of transition metals' compounds (mostly closed shells), G₀W₀ is off by a mean of 0.25 eV (2.6%) and at most 0.7 eV, which passes the limit of 5% that was set beforehand. Their deeper levels aren't checked.", "On 16 measured polarisabilities (of hydrides, halides, three metallocenes and OsO4), ωB97M-V is off by a mean of 0.31 Å³ (3.6%), which passes the limit of 6% that was set beforehand, as do its trends. It had no case like this one, so this counts as unchecked."], "vertical_ionisation_energy_eV": {"ωB97M-V": 6.33, "PBE0-D3(BJ)": 6.16, "r²SCAN-D4": 5.98, "B2GP-PLYP-D3(BJ)": 6.24, "CCSD(T)": 6.31}, "Hartree–Fock_orbitals_[binding_eV,kinetic_eV,electrons]": [[8.0, 48.7, 1, "moved to the ionisation energy"], [8.9, 49.3, 1], [9.8, 49.2, 1], [11.3, 35.9, 2], [11.7, 36.6, 4], [12.3, 27.4, 2], [14.4, 25.9, 6], [15.0, 24.4, 7], [15.3, 25.8, 2], [15.7, 27.1, 1], [24.8, 33.6, 7], [25.2, 32.0, 1], [56.5, 53.3, 3], [58.1, 52.8, 2], [59.3, 52.9, 1], [100.0, 39.6, 2], [304.8, 435.9, 8]], "BEB_cross_section_Å²": {"8 eV": 0.243, "10 eV": 0.599, "12 eV": 1.17, "15 eV": 2.89, "20 eV": 7.24, "30 eV": 13.0, "50 eV": 17.4, "70 eV": 18.2, "100 eV": 17.6, "200 eV": 13.8, "500 eV": 8.05, "1000 eV": 4.86}, "its_peak": {"eV": 71, "Å²": 18.2}, "BEB_rate_coefficient_for_Maxwellian_electrons_m³_per_s": {"kT = 2 eV": {"value": 8.8e-16, "with_the_methods'_highest_and_lowest_ionisation_energies": [8.8e-16, 1e-15]}, "kT = 3 eV": {"value": 5e-15, "with_the_methods'_highest_and_lowest_ionisation_energies": [5e-15, 5.5e-15]}, "kT = 5 eV": {"value": 2.8e-14, "with_the_methods'_highest_and_lowest_ionisation_energies": [2.8e-14, 2.9e-14]}, "kT = 10 eV": {"value": 1.3e-13, "with_the_methods'_highest_and_lowest_ionisation_energies": [1.3e-13, 1.4e-13]}}, "on_G₀W₀'s_levels": {"G₀W₀_levels_[binding_eV,kinetic_eV,electrons,make-up]": [[6.1, 47.3, 1, "85% Re 5d"], [6.7, 47.8, 1, "85% Re 5d"], [7.4, 48.8, 1, "81% Re 5d"], [10.2, 37.1, 1, "63% C 2p, 26% Re 5d"], [10.5, 37.6, 3, "59% C 2p, 31% Re 5d"], [10.6, 38.0, 2, "56% C 2p, 34% Re 5d"], [11.4, 27.4, 2, "72% C 2p"], [13.5, 26.6, 6, "59% C 2p, 39% H 1s"], [14.0, 25.3, 10, "56% C 2p, 34% H 1s"], [21.6, 34.2, 8, "52% C 2s, 40% H 1s"], [51.2, 53.3, 5, "98% Re 5p", "DFT's"], [52.4, 53.2, 1, "98% Re 5p", "DFT's"], [89.5, 40.3, 2, "95% Re 5s", "DFT's"], [279.0, 435.5, 8, "99% C 1s", "DFT's"]], "BEB_cross_section_Å²": {"8 eV": 0.533, "10 eV": 1.29, "12 eV": 2.49, "15 eV": 5.14, "20 eV": 10.2, "30 eV": 16.7, "50 eV": 21.1, "70 eV": 21.7, "100 eV": 20.7, "200 eV": 16.0, "500 eV": 9.19, "1000 eV": 5.52}, "its_peak": {"eV": 66, "Å²": 21.7}, "BEB_rate_coefficient_for_Maxwellian_electrons_m³_per_s": {"kT = 2 eV": 1.7e-15, "kT = 3 eV": 8.7e-15, "kT = 5 eV": 4.2e-14, "kT = 10 eV": 1.8e-13}, "agreement": "Its first level, at 6.13 eV, is 2% below ωB97M-V's vertical ionisation energy without its spin–orbit shift. Its peak is 19% above that on Hartree–Fock's levels, and its rate at kT = 3 eV is 73% above theirs."}, "in_ωB97M-V": {"dipole_moment_D": 0.0, "mean_polarisability_Å³": 15.1}, "atoms_in_ωB97X-D3(BJ)_Å": "Re 0.000 0.000 0.000; C -1.690 0.374 -1.100; H -2.509 -0.228 -0.658; H -1.588 0.075 -2.161; H -1.998 1.437 -1.067; C 1.533 1.111 -0.790; H 1.757 0.844 -1.841; H 2.438 0.898 -0.188; H 1.343 2.201 -0.741; C 0.467 -1.996 -0.071; H -0.350 -2.642 0.303; H 0.641 -2.254 -1.134; H 1.389 -2.241 0.491; C -0.313 0.511 1.961; H 0.585 0.368 2.593; H -0.572 1.588 1.982; H -1.152 -0.047 2.421", "run_times": ["ωB97X-D3(BJ) relaxations of a neutral species, with its vibrations, and its single points in four functionals and with spin–orbit coupling, and its ions at that structure, its Hartree–Fock orbitals and its dipole in small fields, in PySCF (17 atoms): 994 s on 8 vCPUs (AMD EPYC).", "ωB97X-D3(BJ) single points of a neutral and its cation, with the neutral's Hartree–Fock orbitals and G0W0 levels, in PySCF (17 atoms): 98 s on 8 vCPUs (Intel Xeon)."]}